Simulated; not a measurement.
{"formula": "BaVO3Cl", "space_group": "Pnma", "property": "electronic permittivity and Born charges", "method": {"name": "HSE06 perturbation theory, with the ions held, on the structure from r²SCAN", "program": "dft", "known_error": "In our tests of HSE06 on 19 crystals without moments, the electronic permittivity was typically 2% from the measured one, and at worst 35% too low."}, "notes": ["The indices and the reflectance, at normal incidence, hold well below the gap and above the vibrations, and the polarisability is by Clausius and Mossotti's relation. A single permittivity is a mean over directions, and the single index and the reflectance follow from the mean electronic permittivity. The principal indices are listed lowest first, and the birefringence is their spread.", "Tensors have x along a and y in the plane of a and b, and a Born tensor is that of the atom at its site's listed position, with a row for each direction of the field. An element's sites are numbered in the structure's order.", "The structure's stability wasn't tested in HSE06.", "The remaining notes are on the crystal's structure and ground state.", "In our tests on thirteen oxides of pentavalent V, the gap in r²SCAN was from 13% narrower than the measured one to 30% wider, and more often wider."], "structure": {"cell": {"a": 10.516, "b": 5.271, "c": 7.387}, "sites": [["Ba", "4c", 0.1958, 0.25, 0.0972], ["V", "4c", 0.0428, 0.25, 0.5485], ["O", "4c", 0.143, 0.25, 0.7142], ["O", "8d", 0.0932, 0.5073, 0.4058], ["Cl", "4c", 0.3956, 0.25, 0.4251]], "relaxed_in": "r²SCAN", "starting_structure": "a calculated one from the Materials Project"}, "values": {"electronic_permittivity": 3.64, "refractive_index": 1.91, "principal_refractive_indices": [1.823, 1.83, 2.061], "birefringence": 0.238, "reflectance_below_the_gap": 0.098, "electronic_polarisability_Å3_per_formula_unit": 11.4, "electronic_permittivity_tensor": [[3.35, 0, 0], [0, 4.25, 0], [0, 0, 3.32]], "born_charges_e": [{"site": "Ba", "mean": 2.83, "tensor": [[3.03, 0, -0.01], [0, 2.59, 0], [-0.07, 0, 2.87]]}, {"site": "V", "mean": 4.25, "tensor": [[2.86, 0, 0.36], [0, 6.79, 0], [0.35, 0, 3.11]]}, {"site": "O1", "mean": -1.49, "tensor": [[-1.54, 0, -1.03], [0, -0.83, 0], [-1.07, 0, -2.1]]}, {"site": "O2", "mean": -2.15, "tensor": [[-1.49, 0.32, 0.33], [0.58, -3.62, 0.82], [0.4, 0.38, -1.34]]}, {"site": "Cl", "mean": -1.29, "tensor": [[-1.36, 0, 0], [0, -1.3, 0], [-0.09, 0, -1.2]]}]}, "ground_state": {"method": "r²SCAN", "program": "dft", "energy_above_hull_meV_per_atom": 0, "magnetic_order": "none"}, "run_times": {"this_property": ["HSE06 single point (24 atoms, 12 k-points): 21 s on 16 vCPUs (AMD EPYC).", "HSE06 DFPT permittivity and Born charges with their ground state (24 atoms, 12 k-points, further k-points of its own for the field's response): 70 s on 32 vCPUs (AMD EPYC).", "Together these used 43 vCPU-minutes."]}}